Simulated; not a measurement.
{"material": "amorphous SiO₂/largely crystalline HfO₂ with an oxide layer of 75% Ta and 25% Pr", "family": "dipole layers between amorphous silica and largely crystalline hafnia", "design": {"dopant": "Pr", "codopant": "Ta", "share": 75}, "added_cations_1e14_per_cm2": {"Pr": 1.81, "Ta": 5.44}, "method": "Learned potentials made this structure. NEP89 quenched the two films, and PET-MAD relaxed them, and then, with every mass set to 25 u, melted the middle of the stack at 5000 K, held it at 3200 K for 4.5 ps, cooled it to 1400 K in 9 ps and then to 100 K, and relaxed it. r²SCAN in our DFT code at 500 eV (PAW, Γ point, dipole correction) then relaxed it for up to 12 steps, towards 0.12 eV/Å. Atoms tagged 0 stayed where the potentials put them, and those tagged 2 moved as one body. The undoped stacks' and crystalline oxides' values were calculated beforehand in our DFT code, with the same PAW files. A threshold shift is the vacuum step of a blank, which is the same stack with a layer of HfO₂, less this stack's. The learned potential is poor for open 4f shells, so it melted La in place of Pr, and only the DFT relaxation tells the two apart. There Pr is trivalent, with its 4f electrons held in the core, so their levels are left out of the gap.", "check_against_measurements": "This method missed its check: for six elements, differences between mean shifts were 0.32 V off, where 0.25 was allowed and predicting no change gives 0.44. That supports a large change's direction, and not its size. The other quantities are unchecked. No measured shift was compared for Pr.", "limits": "There is no silicon channel, gate metal or fixed charge, and the layer was put at the interface by hand. The potentials have no explicit long-range electrostatics. PET-MAD's energies favour large dipoles more than r²SCAN's do, so it probably exaggerates differences between layers. The slab's free faces can set its gap. The melt's height is fixed by an assumed volume for each oxide, which the added thickness mostly repeats.", "note": "This is one small glass. Its step scatters from glass to glass by 0.6 to 1.2 V, depending on the layer, so only the mean of many is a prediction. A state's shares are as our DFT code divides it among the atoms, and another division would give other shares.", "caution": "Some of these results are doubtful; see the notes after them.", "zero_of_the_shifts": "The blank only adds HfO₂ to HfO₂, which should shift nothing, yet its vacuum step lies 0.26 ± 0.05 V from that of the stack with no layer, for an unknown cause. So the zero of these shifts is unsure by about that much, and those from the blank were mostly more negative than the measured ones. This layer's mean shift is negative from the blank and positive from the stack with no layer, so the calculation doesn't show which way it moves a threshold.", "threshold_shift_of_all_cells_V": {"mean": -0.26, "standard_error": 0.074, "cells": 127, "mean_from_the_stack_with_no_layer": 0.009}, "r2SCAN": {"vacuum_step_hafnia_less_silica_eV": -1.247, "slab_gap_eV": 3.428, "highest_filled_state_shares": {"O": 0.95, "Si": 0.04, "Hf": 0.0, "Pr": 0.02, "Ta": 0.0}, "lowest_empty_state_shares": {"O": 0.34, "Si": 0.01, "Hf": 0.04, "Pr": 0.0, "Ta": 0.61}, "threshold_shift_V": 0.7, "largest_force_left_eV_per_angstrom": 0.509, "dopants": {"Pr": {"effective_coordination_number": 5.45, "oxygen_bond_angstrom": 2.439, "share_of_its_oxygens_on_Si": 0.7, "share_of_its_oxygens_on_Hf": 0.2}, "Ta": {"effective_coordination_number": 5.13, "oxygen_bond_angstrom": 1.948, "share_of_its_oxygens_on_Si": 0.3, "share_of_its_oxygens_on_Hf": 0.52}}, "Si_O_Si_bridges": 41, "oxygens_on_one_Si": 14, "O_O_bonds": 0}, "structure_from_the_learned_potentials": {"cell_angstrom": [10.5, 10.5, 30.0], "elements": "O O Si Si O O O O O Si O O O Si Si Si O O Si O Si O O Si O Si O Si O O O O O O O Si Si O Si O Si Si Si O O O Si Si O Si O O O O Si O O Si O O O O O O Si O O O O O Si O Hf O O O O Hf Hf Hf O O O O O Hf O Hf O Hf O O O O Hf Hf O O Hf O O O Hf Hf Hf O O O O Hf O O Hf O O Hf Hf O O O O O O O O Hf O Hf O O O O Hf O O O Hf Hf O Hf O O Hf O O Pr O O O O O O O O O O O Ta O Ta Ta O Ta O O Ta Ta Pr O O", "tags": "01011100010100111110101100111011011000000010000101000001101110110101001122121222111121212111222212121112122211222112112212211112111212212221121211111111111111111111111111", "positions_angstrom": [[4.548, 9.423, 6.463], [9.95, 3.484, 9.49], [1.286, 8.733, 9.072], [0.644, 2.488, 9.95], [4.025, 2.995, 13.486], [3.436, 8.993, 11.725], [8.358, 1.677, 8.633], [8.595, 7.397, 7.927], [8.01, 4.345, 7.738], [4.491, 5.664, 10.36], [7.079, 8.586, 5.974], [0.231, 1.534, 11.163], [4.397, 6.359, 8.85], [4.321, 5.8, 7.354], [0.542, 0.424, 14.228], [4.278, 10.407, 11.887], [5.859, 9.948, 11.56], [0.262, 4.672, 12.292], [9.303, 5.065, 11.589], [0.946, 1.65, 8.615], [9.342, 7.195, 9.399], [2.76, 8.645, 8.385], [6.463, 1.331, 10.105], [3.432, 1.694, 14.193], [8.089, 6.135, 5.747], [7.242, 4.876, 6.394], [8.564, 8.159, 10.407], [3.558, 2.562, 10.038], [9.985, 6.85, 15.156], [6.336, 0.711, 5.491], [5.824, 5.938, 11.203], [3.283, 6.375, 11.217], [6.229, 2.314, 7.531], [1.802, 1.41, 14.096], [5.177, 8.76, 15.566], [0.662, 1.818, 7.004], [0.393, 9.435, 6.397], [3.767, 2.085, 8.465], [6.037, 2.273, 5.933], [2.039, 2.406, 6.429], [8.977, 3.139, 8.202], [6.831, 1.205, 8.531], [10.326, 10.477, 11.342], [0.237, 0.528, 6.098], [6.647, 10.227, 7.91], [4.456, 2.57, 5.792], [3.451, 2.866, 7.048], [7.134, 0.565, 11.411], [1.895, 8.942, 5.956], [3.139, 7.509, 12.375], [9.952, 2.892, 6.92], [6.951, 3.549, 5.422], [3.434, 4.455, 7.33], [9.718, 8.455, 5.804], [8.378, 7.651, 6.339], [4.449, 3.949, 10.358], [2.073, 3.153, 10.306], [3.227, 8.516, 6.811], [8.668, 0.053, 11.158], [1.662, 7.243, 13.051], [9.645, 1.216, 14.496], [3.613, 6.975, 6.483], [0.235, 10.065, 12.868], [6.885, 5.373, 14.241], [6.135, 9.835, 6.413], [9.186, 5.738, 10.114], [0.512, 7.299, 9.249], [4.192, 7.297, 13.609], [0.296, 9.447, 8.01], [5.799, 5.492, 6.787], [4.238, 7.49, 15.251], [0.874, 9.593, 10.423], [1.457, 0.226, 23.049], [5.292, 8.98, 22.57], [6.32, 5.433, 19.096], [0.088, 0.229, 24.522], [8.879, 5.531, 18.913], [9.294, 1.975, 24.149], [1.456, 7.226, 23.048], [9.294, 8.974, 24.152], [0.765, 9.49, 18.659], [8.189, 9.087, 18.711], [7.352, 7.044, 17.031], [4.956, 6.215, 15.932], [5.337, 7.229, 24.528], [5.384, 1.964, 16.887], [8.148, 0.225, 24.577], [4.81, 5.492, 20.438], [2.568, 1.976, 22.765], [7.669, 3.848, 19.396], [3.796, 3.644, 20.766], [6.089, 0.243, 17.74], [0.089, 7.228, 24.522], [8.148, 3.726, 24.576], [4.041, 8.974, 24.153], [6.705, 7.226, 23.054], [3.588, 2.17, 18.697], [0.041, 5.481, 22.564], [2.302, 0.395, 19.119], [7.816, 1.976, 22.766], [1.232, 0.213, 20.906], [9.2, 0.205, 20.583], [7.611, 0.447, 19.217], [1.456, 3.726, 23.048], [10.356, 8.946, 20.437], [8.148, 7.225, 24.578], [5.337, 0.228, 24.526], [7.817, 5.477, 22.765], [2.715, 7.717, 15.819], [4.977, 1.984, 20.465], [7.819, 8.975, 22.766], [5.337, 3.728, 24.528], [4.04, 5.475, 24.154], [8.764, 2.101, 18.928], [1.249, 3.9, 20.834], [4.041, 1.974, 24.155], [6.577, 8.954, 16.92], [3.823, 7.214, 20.634], [0.042, 8.98, 22.565], [5.29, 5.48, 22.57], [3.482, 5.149, 18.826], [0.088, 3.727, 24.52], [2.896, 3.726, 24.576], [3.913, 0.11, 20.314], [1.057, 7.233, 20.862], [7.549, 7.158, 19.223], [6.411, 3.674, 20.985], [6.706, 0.225, 23.054], [1.108, 2.041, 18.979], [2.936, 9.784, 17.546], [6.428, 7.274, 20.96], [2.896, 0.225, 24.576], [10.361, 5.594, 20.384], [0.041, 1.98, 22.563], [2.57, 8.976, 22.762], [5.726, 8.318, 18.739], [9.293, 5.476, 24.15], [6.705, 3.726, 23.054], [5.29, 1.981, 22.57], [10.207, 1.988, 20.453], [6.248, 2.309, 18.94], [2.895, 7.225, 24.575], [4.93, 8.77, 20.499], [2.569, 5.476, 22.764], [0.771, 9.871, 15.499], [7.243, 7.666, 12.147], [8.051, 9.989, 16.069], [0.834, 4.736, 18.371], [8.702, 4.831, 16.428], [0.497, 7.246, 17.45], [9.112, 7.346, 20.55], [8.14, 4.033, 11.828], [6.114, 3.84, 16.78], [6.565, 1.622, 15.329], [3.785, 1.672, 15.785], [7.604, 9.474, 13.526], [9.195, 3.799, 20.759], [2.4, 3.731, 19.24], [7.097, 1.493, 12.726], [6.742, 5.432, 16.058], [10.394, 5.561, 16.691], [0.913, 4.866, 15.233], [0.362, 6.031, 13.709], [6.418, 0.291, 20.831], [9.197, 6.391, 12.686], [7.869, 0.508, 14.51], [1.502, 8.788, 16.849], [6.056, 3.764, 12.653], [4.094, 0.376, 13.415], [3.847, 1.195, 10.922]]}, "structure_after_r2SCAN": {"cell_angstrom": [10.5, 10.5, 30.0], "elements": "O O Si Si O O O O O Si O O O Si Si Si O O Si O Si O O Si O Si O Si O O O O O O O Si Si O Si O Si Si Si O O O Si Si O Si O O O O Si O O Si O O O O O O Si O O O O O Si O Hf O O O O Hf Hf Hf O O O O O Hf O Hf O Hf O O O O Hf Hf O O Hf O O O Hf Hf Hf O O O O Hf O O Hf O O Hf Hf O O O O O O O O Hf O Hf O O O O Hf O O O Hf Hf O Hf O O Hf O O Pr O O O O O O O O O O O Ta O Ta Ta O Ta O O Ta Ta Pr O O", "tags": "01011100010100111110101100111011011000000010000101000001101110110101001122121222111121212111222212121112122211222112112212211112111212212221121211111111111111111111111111", "positions_angstrom": [[4.548, 9.423, 6.463], [9.965, 3.494, 9.471], [1.286, 8.733, 9.072], [0.651, 2.495, 9.94], [4.069, 3.059, 13.122], [3.426, 9.024, 11.453], [8.358, 1.677, 8.633], [8.595, 7.397, 7.927], [8.01, 4.345, 7.738], [4.563, 5.663, 10.343], [7.079, 8.586, 5.974], [0.115, 1.524, 11.094], [4.397, 6.359, 8.85], [4.321, 5.8, 7.354], [0.531, 0.72, 13.984], [4.25, 10.418, 11.749], [5.877, 9.957, 11.606], [0.255, 4.779, 12.126], [9.25, 5.076, 11.475], [0.946, 1.65, 8.615], [9.331, 7.204, 9.391], [2.76, 8.645, 8.385], [6.411, 1.329, 10.068], [3.365, 1.829, 13.848], [8.089, 6.135, 5.747], [7.242, 4.876, 6.394], [8.567, 8.105, 10.47], [3.588, 2.602, 10.022], [9.9, 7.157, 14.867], [6.336, 0.711, 5.491], [5.873, 6.011, 11.219], [3.322, 6.341, 11.172], [6.229, 2.314, 7.531], [1.743, 1.698, 13.636], [4.878, 9.387, 15.2], [0.662, 1.818, 7.004], [0.393, 9.435, 6.397], [3.767, 2.085, 8.465], [6.037, 2.273, 5.933], [2.039, 2.406, 6.429], [8.977, 3.139, 8.202], [6.831, 1.205, 8.531], [10.261, 10.46, 11.284], [0.237, 0.528, 6.098], [6.647, 10.227, 7.91], [4.456, 2.57, 5.792], [3.451, 2.866, 7.048], [7.084, 0.61, 11.354], [1.895, 8.942, 5.956], [3.131, 7.583, 12.186], [9.952, 2.892, 6.92], [6.951, 3.549, 5.422], [3.434, 4.455, 7.33], [9.718, 8.455, 5.804], [8.378, 7.651, 6.339], [4.498, 3.976, 10.307], [2.084, 3.127, 10.34], [3.227, 8.516, 6.811], [8.579, -0.024, 11.212], [1.647, 7.35, 12.824], [9.678, 1.612, 14.194], [3.613, 6.975, 6.483], [0.145, 10.122, 12.832], [6.83, 6.055, 14.02], [6.135, 9.835, 6.413], [9.144, 5.708, 9.995], [0.512, 7.299, 9.249], [4.205, 7.544, 13.418], [0.296, 9.447, 8.01], [5.799, 5.492, 6.787], [4.119, 8.001, 14.996], [0.843, 9.59, 10.414], [1.552, 0.86, 22.37], [5.387, 9.615, 21.89], [6.463, 5.985, 18.234], [0.183, 0.864, 23.842], [9.072, 6.183, 18.3], [9.389, 2.61, 23.47], [1.551, 7.861, 22.368], [9.389, 9.609, 23.472], [0.7, 10.226, 18.104], [8.485, 9.627, 18.455], [7.564, 7.704, 16.473], [4.994, 6.973, 15.849], [5.432, 7.864, 23.849], [5.239, 2.444, 16.443], [8.244, 0.86, 23.898], [4.969, 6.084, 19.726], [2.664, 2.61, 22.086], [7.875, 4.414, 18.662], [3.936, 4.245, 20.115], [5.889, 0.708, 17.264], [0.184, 7.863, 23.843], [8.243, 4.361, 23.897], [4.136, 9.609, 23.474], [6.8, 7.861, 22.375], [3.765, 2.71, 18.106], [0.136, 6.116, 21.885], [2.406, 0.944, 18.57], [7.912, 2.611, 22.086], [1.307, 0.887, 20.266], [9.248, 0.933, 19.964], [7.782, 1.043, 18.392], [1.551, 4.361, 22.369], [10.236, 9.586, 19.816], [8.243, 7.86, 23.899], [5.432, 0.862, 23.847], [7.912, 6.112, 22.086], [2.57, 8.011, 15.462], [5.175, 2.554, 19.803], [7.914, 9.61, 22.086], [5.432, 4.362, 23.849], [4.136, 6.11, 23.475], [8.954, 2.697, 18.191], [1.389, 4.496, 20.214], [4.137, 2.609, 23.476], [6.513, 9.479, 16.261], [3.949, 7.792, 19.942], [0.137, 9.615, 21.886], [5.386, 6.115, 21.891], [3.606, 5.721, 18.156], [0.183, 4.362, 23.841], [2.991, 4.361, 23.897], [4.0, 0.731, 19.786], [1.166, 7.912, 20.186], [7.703, 7.768, 18.641], [6.537, 4.338, 20.25], [6.801, 0.86, 22.375], [1.294, 2.653, 18.315], [3.03, 9.876, 17.432], [6.489, 7.799, 20.285], [2.992, 0.86, 23.897], [10.562, 6.267, 19.776], [0.136, 2.615, 21.884], [2.665, 9.611, 22.082], [5.937, 8.855, 18.12], [9.388, 6.11, 23.471], [6.8, 4.361, 22.375], [5.385, 2.616, 21.891], [10.34, 2.62, 19.772], [6.444, 2.903, 18.212], [2.991, 7.86, 23.896], [4.996, 9.38, 19.807], [2.664, 6.111, 22.084], [0.83, 10.349, 15.338], [7.195, 7.8, 12.292], [8.107, 10.94, 16.246], [0.928, 5.304, 17.849], [8.445, 5.039, 16.258], [0.349, 7.75, 17.209], [9.187, 7.831, 20.083], [8.153, 3.997, 11.786], [5.637, 4.391, 16.005], [6.623, 2.263, 14.955], [3.642, 1.851, 15.449], [7.407, 9.709, 14.062], [9.325, 4.402, 20.06], [2.546, 4.304, 18.643], [7.086, 1.598, 12.609], [6.627, 5.979, 15.862], [10.146, 6.042, 16.43], [0.702, 5.109, 15.056], [0.336, 6.153, 13.493], [6.547, 0.926, 20.103], [9.105, 6.402, 12.554], [7.906, 0.985, 14.41], [1.501, 9.142, 16.603], [6.156, 3.988, 12.876], [3.942, 0.402, 13.239], [3.875, 1.184, 10.795]]}, "notes_on_the_results": {"known_limit": "Where our DFT code holds a lanthanide's 4f shell in the core, it uses pslibrary's PAW files with an added f projector. That projector was set by agreement with VASP, so a repeat in VASP isn't wholly independent. "}, "run_times": ["melt and quench of 2 cells with the learned potential PET-MAD, 64 runs (170 atoms): 3,091 to 5,997 s each on 4 vCPUs (AMD EPYC, Intel Xeon).", "r²SCAN relaxation in our DFT code, 128 runs (170 atoms): 136 to 836 s each on 16 vCPUs (AMD EPYC, Intel Xeon).", "HSE06 single point in our DFT code, 4 runs (170 atoms): 491 to 578 s each on 16 vCPUs (AMD EPYC)."]}